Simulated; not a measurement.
{"formula": "Co2ZnGa", "space_group": "I4/mmm", "property": "magnetic moments under pressure", "method": {"name": "r²SCAN, from cells of slightly less and more volume with the shape and atoms relaxed, at 0 K", "program": "dft", "known_error": "In our tests of r²SCAN on three strongly magnetic metals, the net moment's fall with pressure was within 12% of the measured one in two of them, but three times too small in YFe₂, and in 29 crystals whose d ln m/d ln V was 1 or more, another meta-GGA found no magnetic order in half, and typically differed by a factor of two in the rest."}, "notes": ["The remaining notes are on the crystal's structure and ground state.", "r²SCAN puts the magnetic metals Cr, Fe and Co too low in energy beside many of their compounds, so one that has been made can seem unstable, most of all where that element is among its competing phases.", "r²SCAN can give a metal moments that are too large, or that the real one lacks, and can choose the wrong order."], "caution": "The crystal's structure or ground state is in some doubt; see the notes after the results.", "structure": {"cell": {"a": 3.971, "c": 5.958}, "sites": [["Co", "4d", 0, 0.5, 0.25], ["Zn", "2a", 0, 0, 0], ["Ga", "2b", 0, 0, 0.5]], "relaxed_in": "r²SCAN", "starting_structure": "a calculated one from the Open Quantum Materials Database"}, "values": {"log_moment_slope_with_log_volume": 3.0, "hydrostatic_bulk_modulus_GPa": 142}, "ground_state": {"method": "r²SCAN", "program": "dft", "energy_above_hull_meV_per_atom": 49, "magnetic_order": "antiferromagnetic"}, "notes_on_the_results": {"notes": ["With 2% less and more volume (steps of 0.02 in ln V), and the shape and atoms relaxed, in the same magnetic order, the pressure changes by +3.05 and −2.62 GPa, which is a bulk modulus of 142 GPa. Each 1% of volume changes a by 0.33% and c by 0.34%.", "The integral of the spin density's size, which is 0.64 μB per atom, changes by −6.02% when squeezed and by +5.98% when stretched, so d ln m/d ln V is 3.00.", "The remaining notes are on the crystal's structure and ground state.", "The crystal's relaxation began in space group Fm-3m with 4 atoms in the primitive cell, and didn't keep that symmetry.", "Against the structure on which the magnetic orders were first compared, the lowest one's relaxation strains the crystal by up to 4.9%."]}, "run_times": {"this_property": ["r²SCAN relaxation in a fixed cell, 7 runs (8 atoms, 972 k-points, spin-polarised, 1 step): 9 to 10 s each on 16 vCPUs (AMD EPYC), summing to 68 s."]}}